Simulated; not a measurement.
{"formula": "Ba2LaCu3O6", "space_group": "P4/mmm", "property": "electric field gradients and quadrupole couplings", "method": {"name": "r²SCAN+U (U = 3 eV on Cu)", "program": "dft", "known_error": "In our tests on 74 crystals, none a known magnet or with a U, 83 quadrupole couplings lay typically 10% from the measured ones, but small ones can be far off, and in four salts with nearly degenerate d orbitals Fe's Mössbauer splittings were mostly 1.6 to 3 times too large."}, "notes": ["The gradients are for atoms at rest. Vzz is the tensor's principal value of largest size. A coupling is the size of eQVzz/h, for the isotope's tabulated quadrupole moment Q (Stone, IAEA, INDC(NDS)-0833, 2021). A site's number counts its element's sites in the structure's order.", "The gradients are those of the magnetic state, whose order, uneven filling of the orbitals or slight distortion can give a site a gradient or an asymmetry that the structure's symmetry forbids. Where it makes a site's atoms differ, the largest is given. An NQR line leaves out the hyperfine field of that order, which would split it.", "The remaining notes are on the crystal's structure and ground state.", "In our tests on ten oxides and oxychlorides of divalent Cu, the gap in r²SCAN with a U missed measured ones by 0.4 eV on average, and was from 1.0 too narrow to 0.4 too wide.", "r²SCAN+U can choose the wrong magnetic order, or give one to a crystal that really has none."], "caution": "The crystal's structure or ground state is in some doubt; see the notes after the results.", "structure": {"cell": {"a": 3.917, "c": 11.947}, "sites": [["Ba", "2g", 0, 0, 0.3097], ["La", "1a", 0, 0, 0], ["Cu", "1d", 0.5, 0.5, 0.5], ["Cu", "2h", 0.5, 0.5, 0.1515], ["O", "2h", 0.5, 0.5, 0.3485], ["O", "4i", 0, 0.5, 0.1325]], "relaxed_in": "r²SCAN+U (U = 3 eV on Cu)", "starting_structure": "a calculated one from the Materials Project"}, "values": {"sites": {"Ba": {"Vzz_1e21_V_per_m2": 13.8, "asymmetry": 0.0, "isotope": "137Ba", "quadrupole_coupling_size_MHz": 78.5, "highest_NQR_line_MHz": 39.3}, "La": {"Vzz_1e21_V_per_m2": -11.3, "asymmetry": 0.0, "isotope": "139La", "quadrupole_coupling_size_MHz": 56.4, "highest_NQR_line_MHz": 12.1}, "Cu1": {"Vzz_1e21_V_per_m2": -12.2, "asymmetry": 0.0, "Vzz_axis": "along c (towards a neighbouring O)", "isotope": "63Cu", "quadrupole_coupling_size_MHz": 64.9, "highest_NQR_line_MHz": 32.4}, "Cu2": {"Vzz_1e21_V_per_m2": -11.0, "asymmetry": 0.0, "Vzz_axis": "along c", "isotope": "63Cu", "quadrupole_coupling_size_MHz": 58.7, "highest_NQR_line_MHz": 29.3}, "O1": {"Vzz_1e21_V_per_m2": 7.62, "asymmetry": 0.0, "isotope": "17O", "quadrupole_coupling_size_MHz": 4.72, "highest_NQR_line_MHz": 1.42}, "O2": {"Vzz_1e21_V_per_m2": 10.4, "asymmetry": 0.33, "isotope": "17O", "quadrupole_coupling_size_MHz": 6.45, "highest_NQR_line_MHz": 1.9}}}, "ground_state": {"method": "r²SCAN+U", "program": "dft", "energy_above_hull_meV_per_atom": 0, "magnetic_order": "antiferromagnetic"}, "notes_on_the_results": {"notes": ["By Löwdin's projections, Cu1's d orbitals hold 9.64 electrons, and dxy + dx²−y² − (dxz + dyz)/2 − dz² is +0.30, with z along the axis of Vzz; Cu2's d orbitals hold 9.33 electrons, and dxy + dx²−y² − (dxz + dyz)/2 − dz² is −0.55, with z along the axis of Vzz. These counts move charge from anions to cations, so they compare only between sites with like neighbours, and to about 0.03 electron. A positive imbalance makes Vzz more positive, but uneven p orbitals, which aren't counted, often outweigh it.", "The remaining notes are on the crystal's structure and ground state.", "The electrons with a U may settle in several states, and this is the lowest that a search found in this cell."]}, "run_times": {"this_property": ["r²SCAN+U single point with electric field gradients (24 atoms, 100 k-points, spin-polarised): 44 s on 16 vCPUs (AMD EPYC).", "r²SCAN+U single point (24 atoms, 100 k-points, spin-polarised): 46 s on 16 vCPUs (AMD EPYC).", "Together these used 24 vCPU-minutes."]}}